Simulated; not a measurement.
{"formula": "Ag2Ga2SeS3", "space_group": "C2", "property": "point defect", "of": {"defect": "F on Se's site"}, "method": {"name": "r²SCAN supercell at one k-point, searched from several starting structures in PBEsol, corrected for its size, and set against HSE06's band edges", "program": "VASP 6.6.1, with our DFT code for the band edges and the permittivity, and pydefect 0.10.1 for the correction", "known_error": "Twenty donors' levels were 0.15 eV from measured ones on average, but the seven deeper than 0.1 eV were 0.4 off and the worst 1.4; formation energies were 0.5 eV off for Schottky and Frenkel pairs, nearly all in halides, and a like calculation of neutral oxygen vacancies was 0.8 eV off."}, "notes": ["Charges from +1 to −1 were calculated, in a supercell of 48 atoms whose images lie 10.6 Å apart. There, at one mean-value k-point, away from Γ, VASP relaxed nine defect structures with PBEsol, and then, with r²SCAN, the best at each charge that the defect held. A relaxation stops, often at its first step in the second functional, once it is predicted to gain under 4 meV more in the first or 8 meV in the second, and that gain is counted. One that runs out of steps may have up to 50 meV left. The size correction (after Kumagai and Oba) uses a static permittivity of 9.4 to 9.6 by axis.", "F₂ is taken as no richer than at 1000 K and 1 bar, and all else is at 0 K.", "Only the nearest neighbours are listed, so longer bonds may be left out.", "The remaining notes are on the crystal's structure and ground state.", "r²SCAN puts Cu's and Ag's filled d levels too high, so such a compound's gap is typically 0.6 to 1.1 eV too narrow, and can close."], "values": {"host_band_gap_eV": 2.03, "stable_charges": [1, -1], "transition_levels": [{"charges": "+1/-1", "above_valence_band_eV": 1.56, "below_conduction_band_eV": 0.47}], "formation_energy_with_fermi_level_at_valence_band_top_eV": {"+1": 0.18, "-1": 3.3}, "formation_energy_with_fermi_level_in_mid_gap_eV": 1.19, "growth_for_these_energies": {"favours_the_defect": "most", "chemical_potentials_from_elements_at_0_K_eV": {"F": -3.67, "Se": -0.78}, "in_equilibrium_with": ["elemental Ag", "solid AgGaS₂ from the Materials Project", "solid GaF₃ from the Materials Project", "solid GaSe from the Materials Project"]}}, "structure": {"cell": {"a": 11.988, "b": 5.763, "c": 5.877, "beta": 118.54}, "sites": [["Ag", "4c", 0.135, 0, 0.871], ["Ga", "4c", 0.126, 0.4825, 0.3803], ["Se", "2a", 0, 0.7101, 0], ["S", "2b", 0, 0.2732, 0.5], ["S", "4c", 0.249, 0.2322, 0.2919]], "relaxed_in": "r²SCAN", "starting_structure": "a calculated one from the Materials Project"}, "ground_state": {"method": "r²SCAN", "program": "our DFT code", "energy_above_hull_meV_per_atom": 3, "magnetic_order": "none"}, "notes_on_the_results": {"notes": ["Aligned by the mean electrostatic potential, HSE06's valence-band top lies 0.45 eV below r²SCAN's, and its conduction-band bottom 0.21 eV above r²SCAN's, whose gap is 1.36 eV with the supercell's settings. Unless it is said below, a deep level stays put while those edges move, so its depth changes by that edge's shift.", "The level (+1/−1) takes more than one electron at once (negative U), and there the charge 0 lies 0.27 eV higher with its electron self-trapped (and its self-interaction taken out).", "At a charge of +1, it has 2 Ga at 1.99 Å, where Se had 2 Ga at 2.40 Å and 2 Ag at 2.68 Å (of which 2 Ag are now 3.76 Å away), and lies 0.9 Å off the site. At a charge of −1, it has 1 Ga at 1.82 Å and 2 Ag at 2.74 Å, where Se had 2 Ga at 2.40 Å and 2 Ag at 2.68 Å (of which 1 Ga is now 2.97 Å away), and lies 1.1 Å off the site, and one Ag atom has moved 1.2 Å towards the defect's site.", "These energies put the crystal 3 meV per atom above its competing phases of other formulas, which is within the functional's error, so it is taken as level with them, which narrows the chemical potentials' range or fixes them.", "The following capture's numbers are only for information, and aren't settled, since one of its two states is never stable. At a charge of 0 the defect can capture a hole from the valence-band top, which frees 1.83 eV. The atoms then move, by 10.8 amu^½ Å in mass-weighted distance, and give 0.93 eV to phonons, so the emission peaks at 0.90 eV. Of that relaxation, 0.07 eV is the correction for the cell's size, mostly for the ions' polarisation beyond it. The motion and its forces are only those within the cell. By the forces that set off that motion, the phonons' mean energy is 21 meV, and so the Huang–Rhys factor is 45. That makes the band 0.33 eV wide at half its height in the cold, and 0.53 eV at 300 K. The two states' parabolas cross 0.22 eV up, which is the classical barrier to capture without light. Any error in HSE06's gap passes into these energies. This capture is at the level (+1/0), 1.83 eV above the valence-band top and 0.20 eV below the conduction-band bottom. That isn't among the levels above, since the state at a charge of 0 misses being stable by 0.27 eV where it comes nearest. In that state the electron traps itself. 36% of its orbital is on one Ga, with 28% in all on three S nearby. The Ga's bond to F, of 1.99 Å, lengthens by 0.50 Å, and its 3 bonds to S, of 2.26 to 2.28 Å, lengthen by between 0.08 and 0.13 Å. The Ga moves 0.25 Å relative to those neighbours.", "With the Fermi level at the valence-band top, the formation energy is 2.01 eV at a charge of 0. By these runs that charge is never stable."]}, "run_times": {"this_property": ["Our DFT code, r²SCAN single point (8 atoms, 60 k-points): 12 s on 4 vCPUs (AMD EPYC).", "Our DFT code, HSE06 single point with band energies (8 atoms, 100 k-points, bands at 3 k-points): 99 s on 16 vCPUs (AMD EPYC).", "Our DFT code, r²SCAN single point with band energies (8 atoms, 5×5×5 k-mesh, bands at 4 k-points): 16 s on 4 vCPUs (AMD EPYC).", "Our DFT code, r²SCAN DFPT Γ-point phonons, permittivity and Born charges with their ground state (8 atoms, 128 k-points, 726-point k-mesh for the density and further k-points of its own for the field's response): 2.3 min on 16 vCPUs (AMD EPYC).", "pydefect, finite-size charge corrections, 11 runs: 2 to 3 s each on 4 vCPUs, summing to 32 s.", "Its runs, timed or not, include those on the perfect crystal, and any on an element, but not those behind its hull of competing phases."]}}